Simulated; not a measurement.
{"fragment": "HI", "formula": "HI", "face": "HfSi(210)", "about": "Part of a network of reactions for the thermal atomic layer deposition of HfSi on itself. The slab was cut from the crystal at rev-vdW-DF2's lattice (a = 6.878, b = 3.778, c = 5.234 Å), and is 6.0 Å thick, with its lowest 42% of atoms held and Si outermost. In rev-vdW-DF2 it had the lowest surface energy of 39 endings of 9 low-index faces that aren't polar, each in its smallest cell, at chemical potentials midway between those of the film's equilibria with its two neighbouring solids. In rev-vdW-DF2's tests of this slab with Cl, CO and an adatom, a finer k-mesh than the energies' moved an energy of adsorption by up to 0.004 eV (0.2%), a wider cell (where the site was the same) by 0.009 eV (0.5%), and more held layers by 0.07 eV (4.1%), where the percentages are of those energies' mean size.", "method": "Plane-wave PAW DFT. rev-vdW-DF2 made the structures and vibrations, from starts that learned potentials proposed, and r²SCAN+rVV10, optB88-vdW and RPBE are single points on those structures. optB88-vdW is close kin to rev-vdW-DF2, so their agreement shows little, and RPBE has no dispersion, so it binds large fragments too weakly. A star marks what is adsorbed. Each fragment is alone in its cell on a clean face, where a film that grows is crowded and rough. Energies are electronic, with no zero-point energy unless they say so. The slab is Hf24Si24, with its lowest 20 atoms held, in a cell of 1.07 nm² by 22.5 Å, with a dipole correction. Its k-mesh is 2×2 shifted for structures and 3×3 for energies, which are extrapolated from a Gaussian smearing of 0.2 eV. Each energy had a search for lower electronic states. rev-vdW-DF2's also tested for a magnet, and the other methods have spin only where it found one. Free molecules and solids were relaxed in rev-vdW-DF2 too, in cells and meshes of their own, and each method has one cutoff for them and the slab. Atoms count as bonded within 1.22 times the sum of their covalent radii plus 0.1 Å, and hollows of different stacking aren't told apart. Wavenumbers are with the slab held still, so by the reduced mass the stretch of a bond to one of its atoms is too low, by up to about half where that atom is much the lighter.", "search": "The learned potential PET-MAD relaxed 32 starts, which were made by docking it at random sites. It then tried 16 changes to the lowest. Another learned potential relaxed 48 more starts. DFT relaxed 5 of the proposed structures.", "known_errors": ["Against 9 binding energies of H, O and small molecules on Ru, Rh and Ir, derived from measurements, the mean absolute error was 0.33 eV (29% of the mean size) in rev-vdW-DF2, 0.49 (43%) in r²SCAN+rVV10, 0.33 (29%) in optB88-vdW and 0.29 (25%) in RPBE. In rev-vdW-DF2, all of them were too strong. RPBE's error is mostly that of NH₃ and two alkanes, which it binds too weakly or not at all. In rev-vdW-DF2, 7 differences between them of over 0.2 eV (0.61 on average) were 25% off, and 100% had the right sign. So rev-vdW-DF2 missed our pass mark (0.2 eV and 25%, with differences under 50% off and 85% right in sign). Trends between faces are barely tested. No measured case had a halogen, a precursor or a large ligand, or was on Mo or a compound.", "A random 75 early fragments were searched again, about three times as hard and from another seed. In rev-vdW-DF2 that found a state over 0.1 eV lower (3% of a mean formation energy) in 6 of them, by at most 0.8 eV. The larger ones among them had had about 50 to 65 starts on PET-MAD, where later ones have 112."], "first_starts_that_became_something_else_on_PET-MAD": {"H* + I*": 21}, "adsorption_energy_eV": {"reaction": "HI(g) → HI*", "rev-vdW-DF2": -0.74, "r²SCAN+rVV10": -0.78, "optB88-vdW": -0.76, "RPBE": -0.27, "range": "0.51 eV, 80% of their mean size (0.04 eV without RPBE)", "signs": "agree"}, "desorption": {"about": "Whole, by detailed balance with an ideal gas, assuming that every collision sticks with no barrier, on 15 sites a nm². It may react sooner. The adsorbate's atoms vibrate harmonically on a rigid slab, with imaginary modes and those under 50 cm⁻¹ raised to that, which understates the entropy of what is loosely bound.", "°C": [200, 300, 400], "rev-vdW-DF2_zero_point_change_on_adsorbing_eV": 0.04, "free_energy_of_adsorption_at_10_Pa_eV": {"rev-vdW-DF2": [0.35, 0.57, 0.78], "r²SCAN+rVV10": [0.31, 0.53, 0.75], "optB88-vdW": [0.33, 0.55, 0.76], "RPBE": [0.82, 1.03, 1.25]}, "log10_rate_constant_per_s": {"rev-vdW-DF2": [7.6, 8.8, 9.6], "r²SCAN+rVV10": [7.2, 8.5, 9.4], "optB88-vdW": [7.3, 8.6, 9.5], "RPBE": [12.5, 12.9, 13.1], "range": [5.3, 4.4, 3.7], "range_without_RPBE": [0.4, 0.3, 0.2]}}, "in_rev-vdW-DF2": {"bonded": "I to 1 Hf", "bonds_to_the_slab_Å": {"I1–Hf(s)": [2.99]}, "own_bonds_Å": {"I1–H2": 1.67}, "bader_charge_e": -0.04, "bader_charges_e": {"I1": 0.04, "H2": -0.08}, "work_function_eV": {"clean": 4.4, "with_it": 4.02}, "d_band_centre_of_the_bonded_atoms_when_clean_eV": 1.36, "largest_move_of_a_slab_atom_Å": 0.07, "wavenumbers_cm-1": "23 35 83 254 439 1949", "poses_and_their_eV_above_it_on_the_structures_mesh": [["I to 1 Hf", 0.0], ["I to 1 Hf", 0.03]], "structure_Å": "I1 0.00 0.00 2.57; H2 1.04 1.02 3.38; Hf(s) 0.46 0.27 -0.37"}, "run_times": ["a search for a fragment's poses with the learned potential PET-MAD (50 atoms): 99 s on 16 vCPUs (Intel Xeon).", "relaxations with a learned potential, and not DFT (50 atoms): 6 s on one shared H100.", "rev-vdW-DF2 relaxation of a slab, 6 runs (48 to 50 atoms): 54 to 192 s each on 16 vCPUs (AMD EPYC, Intel Xeon).", "rev-vdW-DF2 single point on a slab, with a search for lower electronic states, 3 runs (48 to 50 atoms): 25 to 248 s each on 16 vCPUs (AMD EPYC, Intel Xeon).", "r²SCAN+rVV10 single point on a slab, with a search for lower electronic states, 2 runs (48 to 50 atoms): 90 to 272 s each on 16 vCPUs (AMD EPYC, Intel Xeon).", "optB88-vdW single point on a slab, with a search for lower electronic states, 2 runs (48 to 50 atoms): 50 to 67 s each on 16 vCPUs (AMD EPYC, Intel Xeon).", "RPBE single point on a slab, with a search for lower electronic states, 2 runs (48 to 50 atoms): 24 to 33 s each on 16 vCPUs (AMD EPYC, Intel Xeon).", "rev-vdW-DF2 force constants of an adsorbate by finite differences in the DFT code (50 atoms): 225 s on 16 vCPUs (AMD EPYC)."]}